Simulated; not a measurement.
{"formula": "Th2IrAs2", "space_group": "P6_3/mmc", "property": "Bader charges", "method": {"name": "r²SCAN, with Bader's analysis of the density", "program": "our DFT code", "known_error": "In our tests on over 100 crystals, our DFT code's and VASP's mean charges of an element differed by 0.01 e in the median, and by about 0.3 e at most, in perchlorates, where our DFT code's match a calculation with all the electrons."}, "notes": ["Sites are numbered by element in the order of the structure's list, and are given only where an element's atoms differ by 0.05 e or more.", "A Bader charge is not an oxidation state: in a salt it's usually smaller, and in an alloy it also counts how the atoms share the space.", "Our own script averages the atoms' charges, and gives any maximum of the density on a bond between two like atoms of a non-metal or metalloid to those atoms.", "Electrons between the atoms, as in an electride, count as an atom's unless the density has a maximum there.", "The values leave out spin–orbit coupling."], "structure": {"cell": {"a": 4.288, "c": 14.918}, "sites": [["Th", "4f", "1/3", "2/3", 0.6204], ["Ir", "2b", 0, 0, 0.25], ["As", "2a", 0, 0, 0], ["As", "2c", "1/3", "2/3", 0.25]], "relaxed_in": "r²SCAN", "starting_structure": "a calculated one from the Alexandria database"}, "values": {"mean_charges_e": {"Th": 1.89, "Ir": -1.27, "As": -1.26}, "charges_of_unlike_sites_e": {"As1": -1.73, "As2": -0.78}, "mean_basin_volumes_Å3": {"Th": 22.7, "Ir": 22.2, "As": 25.6}}, "ground_state": {"method": "r²SCAN", "program": "our DFT code", "energy_above_hull_meV_per_atom": 0, "magnetic_order": "none"}, "run_times": {"this_property": ["Our DFT code, r²SCAN single point with Bader charges (10 atoms, 576 k-points): 19 s on 4 vCPUs (AMD EPYC)."]}}